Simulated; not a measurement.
{"formula": "Ge3Si13", "space_group": "P1", "property": "Pockels effect", "method": {"name": "r²SCAN perturbation theory for χ⁽²⁾, the Raman tensors, the Born charges and the vibrations at Γ, in a clamped cell at 0 K and at low optical frequency", "program": "The DFT code, with our own scripts for combining those by Veithen, Gonze and Ghosez's formula", "known_error": "In our tests on three crystals whose gaps in r²SCAN are under 1.5 eV, CdSe's r was 0.9 times the measured one, GaAs's 1.4 times, and CuCl's had the wrong sign."}, "notes": ["r is in Voigt's notation, with x along a and y in the plane of a and b. Symmetry gives the entries that aren't listed, and all change sign in the inverted crystal.", "Each largest value is over all polarisations of the light and directions of the field. The field's sense, which isn't given, is the one that makes r positive, and its parts' signs follow that.", "A field E changes the refractive index n by −n³rE/2.", "The electrons' and the ions' parts are given for the six largest entries only."], "structure": {"cell": {"a": 6.714, "b": 10.254, "c": 10.255, "alpha": 81.78, "beta": 70.9, "gamma": 83.74}, "sites": [["Ge", "1a", 0, 0, 0], ["Ge", "1a", 0.0008, 0.3736, 0.8759], ["Ge", "1a", 0.3724, 0.6059, 0.046], ["Ge", "1a", 0.5001, 0.8155, 0.062], ["Ge", "1a", 0.8728, 0.6735, 0.3581], ["Ge", "1a", 0.8739, 0.5506, 0.7305], ["Si", "1a", 0.0004, 0.2499, 0.2506], ["Si", "1a", -0.0003, 0.8787, 0.3754], ["Si", "1a", 0.0002, 0.755, 0.7478], ["Si", "1a", 0.0025, 0.498, 0.4966], ["Si", "1a", 0.3723, 0.8614, 0.2995], ["Si", "1a", 0.3725, 0.7369, 0.6708], ["Si", "1a", 0.3736, 0.1109, 0.5464], ["Si", "1a", 0.3746, 0.2329, 0.1717], ["Si", "1a", 0.3747, 0.4839, 0.4215], ["Si", "1a", 0.378, 0.9884, 0.9176], ["Si", "1a", 0.3794, 0.3597, 0.7941], ["Si", "1a", 0.4931, 0.6882, 0.4384], ["Si", "1a", 0.4962, 0.5636, 0.8082], ["Si", "1a", 0.499, 0.0631, 0.3134], ["Si", "1a", 0.5004, 0.1896, 0.9363], ["Si", "1a", 0.5008, 0.3127, 0.5613], ["Si", "1a", 0.5001, 0.4338, 0.1894], ["Si", "1a", 0.5002, 0.9393, 0.6854], ["Si", "1a", 0.8718, 0.1713, 0.857], ["Si", "1a", 0.8725, 0.0487, 0.2369], ["Si", "1a", 0.8722, 0.4203, 0.1126], ["Si", "1a", 0.8748, 0.2968, 0.4835], ["Si", "1a", 0.8739, 0.9249, 0.6084], ["Si", "1a", 0.8776, 0.7947, 0.982], ["Si", "1a", 0.9948, 0.6234, 0.1228], ["Si", "1a", 0.9994, 0.1264, 0.6239]], "relaxed_in": "r²SCAN", "starting_structure": "a calculated one from the Open Quantum Materials Database"}, "values": {"largest_r_pm_per_V": 0.02, "largest_n3r_pm_per_V": 0.78, "largest_n3r_over_the_permittivity_along_the_field_pm_per_V": 0.06, "of_the_largest_r": {"light_polarised": "at θ = 30° from z and φ = 59° from x", "field": "at θ = 26° from z and φ = 64° from x", "electrons_part_pm_per_V": 0.02, "ions_part_pm_per_V": 0.0, "clamped_permittivity_along_the_field": 12.2}, "r_pm_per_V": {"r33": 0.02, "r22": 0.01, "r61": 0.01, "r12": 0.01, "r51": 0.0, "r43": 0.0, "r42": 0.0, "r63": 0.0, "r23": 0.0, "r32": 0.0, "r52": 0.0, "r41": 0.0, "r53": 0.0, "r21": 0.0, "r31": 0.0, "r13": 0.0, "r62": 0.0, "r11": 0.0}, "electrons_parts_pm_per_V": {"r33": 0.01, "r22": 0.01, "r61": 0.01, "r12": 0.01, "r51": 0.0, "r43": 0.0}, "ions_parts_pm_per_V": {"r33": 0.0, "r22": 0.0, "r61": 0.0, "r12": 0.0, "r51": 0.0, "r43": 0.0}, "refractive_indices_for_light_polarised": {"at θ = 52° from z and φ = 159° from x": 3.493, "at θ = 41° from z and φ = 5° from x": 3.494, "at θ = 77° from z and φ = −101° from x": 3.496}}, "ground_state": {"method": "r²SCAN", "program": "dft", "energy_above_hull_meV_per_atom": 5, "magnetic_order": "none"}, "notes_on_the_results": {"notes": ["The electrons' response keeps r²SCAN's own gap, which is about 0.9 eV on its k-mesh, though a mesh can miss the band edges. The cell is clamped, as above its acoustic resonances, so the part that a piezoelectric strain adds is left out.", "The product n³r is largest for about the same light and field as r.", "The ratio of n³r to the clamped permittivity along the field is largest for about the same light and field as r.", "The remaining notes are on the crystal's structure and ground state.", "At its size, the gap in r²SCAN is typically 20 to 40% too narrow, by our tests, and can be under half the real one."]}, "run_times": {"this_property": ["r²SCAN DFPT Raman tensors and χ⁽²⁾ with their ground state (32 atoms, 36 k-points, 96-point k-mesh for the density and further k-points of its own for the field's response): 69 min on 16 vCPUs (Intel Xeon).", "r²SCAN DFPT Γ-point phonons, permittivity and Born charges with their ground state (32 atoms, 40 k-points, 105-point k-mesh for the density and further k-points of its own for the field's response): 8.2 min on 16 vCPUs (AMD EPYC).", "Together these used 21 vCPU-hours."]}}